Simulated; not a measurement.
{"formula": "Cs3CdH5", "space_group": "I4/mcm", "property": "Seebeck coefficient against doping and temperature", "of": {"carriers": "holes"}, "method": {"name": "Boltzmann equation at a constant relaxation time, on r²SCAN's bands with spin–orbit coupling", "program": "The DFT code and BoltzTraP2 26.3.1", "known_error": "In our only tests with gaps over 1 eV in r²SCAN, on three oxides and TiCoSb, whose gaps reach 2.2 eV, it fell short of all 14 measured coefficients, typically by a third."}, "notes": ["BoltzTraP2 interpolated the bands from 95 k-points that symmetry leaves distinct, and misses further points near the edges by about 2 meV.", "Each mass is that of one parabolic band with as many holes and the same conductivity or Seebeck coefficient.", "The values without an axis are for grains of all orientations side by side.", "While one sign of carrier conducts, the coefficient depends on how the relaxation time changes with energy, and not on its length. The second set of values has scattering in proportion to the density of states, which in doped crystals missed measurements by more, nearly always falling short, and sometimes had the wrong sign.", "The highest power factor is sought among the dopings of 10¹⁷ to 10²¹ per cm³ that give the coefficient the carriers' own sign, and leave the Fermi level within 0.5 eV of the gap.", "Doping only moves the Fermi level in the static crystal's bands, which is crude at 10²¹ per cm³. Phonon drag and polarons are left out, and whether the crystal can be so doped or so heated isn't calculated.", "The remaining notes are on the crystal's structure and ground state.", "The gap in r²SCAN is typically 20 to 30% too narrow, by our tests."], "values": {"net_doping_per_cm3": [1e+18, 1e+19, 1e+20, 1e+21], "seebeck_coefficient_microvolt_per_K": {"300 K": [476, 281, 113, 34], "600 K": [571, 374, 189, 60], "900 K": [628, 430, 238, 77]}, "seebeck_coefficient_with_scattering_by_density_of_states_microvolt_per_K": {"300 K": [420, 228, 72, -1], "600 K": [510, 314, 131, 5], "900 K": [562, 365, 174, 18]}, "seebeck_coefficient_by_axis_microvolt_per_K": {"a": {"300 K": [476, 281, 113, 32], "600 K": [571, 374, 188, 56], "900 K": [626, 428, 236, 73]}, "c": {"300 K": [476, 281, 113, 38], "600 K": [573, 376, 190, 65], "900 K": [631, 434, 242, 83]}}, "conductivity_over_relaxation_time_1e18_per_ohm_m_s": {"300 K": [0.03, 0.3, 2.8, 20], "600 K": [0.027, 0.27, 2.6, 19], "900 K": [0.024, 0.24, 2.3, 16]}, "conductivity_over_relaxation_time_by_axis_1e18_per_ohm_m_s": {"a": {"300 K": [0.029, 0.29, 2.7, 19], "600 K": [0.026, 0.26, 2.5, 17], "900 K": [0.023, 0.23, 2.2, 15]}, "c": {"300 K": [0.033, 0.33, 3.1, 23], "600 K": [0.03, 0.3, 2.8, 21], "900 K": [0.026, 0.26, 2.5, 19]}}, "fermi_level_below_the_valence_band_top_eV": {"300 K": [-0.08, -0.01, 0.08, 0.32], "600 K": [-0.22, -0.09, 0.05, 0.3], "900 K": [-0.38, -0.2, 0.0, 0.28]}, "conductivity_mass_in_electron_masses": {"300 K": [0.93, 0.94, 1.0, 1.4], "600 K": [1.0, 1.0, 1.1, 1.5], "900 K": [1.2, 1.2, 1.2, 1.7]}, "seebeck_mass_in_electron_masses": {"300 K": [0.87, 0.88, 0.9, 1.1], "600 K": [0.91, 0.92, 0.94, 1.0], "900 K": [0.94, 0.95, 0.96, 0.89]}, "highest_power_factor_over_relaxation_time_1e10_W_per_m_K2_s": {"300 K": 3.7, "600 K": 9.9, "900 K": 15}, "doping_at_that_power_factor_per_cm3": {"300 K": 7e+19, "600 K": 2e+20, "900 K": 3e+20}, "seebeck_coefficient_at_that_power_factor_microvolt_per_K": {"300 K": 136, "600 K": 137, "900 K": 158}, "gap_of_these_bands_eV": 3.06}, "structure": {"cell": {"a": 8.376, "c": 12.7}, "sites": [["Cs", "4a", 0, 0, 0.25], ["Cs", "8h", 0.1797, 0.6797, 0], ["Cd", "4b", 0, 0.5, 0.25], ["H", "4c", 0, 0, 0], ["H", "16l", 0.1243, 0.6243, 0.3365]], "relaxed_in": "r²SCAN", "starting_structure": "a calculated one from the Materials Project"}, "ground_state": {"method": "r²SCAN", "program": "dft", "energy_above_hull_meV_per_atom": 0, "magnetic_order": "none"}, "notes_on_the_results": {"notes": ["The bands have a gap of 3.06 eV, against a gap of 3.06 eV without spin–orbit coupling.", "Within 0.3 eV of their top, the valence bands have maxima at Γ (one valley)."]}, "run_times": {"this_property": ["r²SCAN+SOC single point with band energies, 3 runs (18 atoms, 3×3×3 k-mesh): from 16 s (bands at 18 k-points) to 31 s (bands at 54 k-points) on 16 vCPUs (AMD EPYC), summing to 71 s.", "BoltzTraP2, band interpolation and Boltzmann transport (18 atoms, 9 bands, 95 irreducible k-points): 5 s on 4 vCPUs (AMD EPYC).", "BoltzTraP2, band interpolation and search for valleys (18 atoms, 9 bands, 95 irreducible k-points): 3 s on 4 vCPUs (AMD EPYC).", "Together these used 19 vCPU-minutes."]}}